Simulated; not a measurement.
{"formula": "Rb5AuO2Te", "space_group": "P4/mmm", "property": "relaxed structure and formation energy", "method": {"name": "r²SCAN+rVV10", "program": "dft"}, "notes": ["A learned potential took the relaxation's first steps, and DFT finished it. No distortion of lower symmetry was looked for, except any that an order of spins or orbitals brings, so the crystal may be unstable against one.", "The values with spin–orbit coupling rest on a further run, with no atom moved. All the others leave it out.", "The hull is built from a list of measured and predicted phases of these elements, in the same method. Most of those were relaxed by a learned potential and then loosely by DFT, which in a few left the potential's cell as it was.", "In our tests the cohesive energies of 22 transition metals missed by 0.4 eV per atom on average, and a compound carries its elements' errors in proportion.", "A label such as Rb1 counts that element's sites, in the structure's order.", "The formation energy is relative to bcc Rb, fcc Au, O₂ molecules and trigonal Te.", "Our list of phases has no other structure of this formula, so none was compared.", "In our tests on compounds of Rh, Ir, Pd, Pt or Au with oxygen or a halogen, the gap in r²SCAN+rVV10 was typically 30 to 50% narrower than HSE06's, which may itself be too wide.", "With spin–orbit coupling a gap in r²SCAN+rVV10 is usually too narrow, so it needn't be nearer the real one than the gap without."], "structure": {"cell": {"a": 5.616, "c": 9.444}, "sites": [["Rb", "1a", 0, 0, 0], ["Rb", "4i", 0, 0.5, 0.2647], ["Au", "1b", 0, 0, 0.5], ["O", "2g", 0, 0, 0.2882], ["Te", "1c", 0.5, 0.5, 0]], "relaxed_in": "r²SCAN+rVV10", "before_relaxation": {"source": "a calculated one from the Alexandria database", "space_group": "P4/mmm", "cell": {"a": 5.746, "c": 9.626}, "sites": [["Rb", "1a", 0, 0, 0], ["Rb", "4i", 0, 0.5, 0.2634], ["Au", "1b", 0, 0, 0.5], ["O", "2g", 0, 0, 0.2886], ["Te", "1c", 0.5, 0.5, 0]]}}, "values": {"formation_energy_eV_per_atom": -1.179, "energy_above_hull_meV_per_atom": 0, "cohesive_energy_eV_per_atom": 2.98, "band_gap_eV": 1.23, "gap_is_direct": false, "least_direct_gap_eV": 1.32, "density_g_per_cm3": 4.37, "volume_Å3_per_atom": 33.09, "magnetic_order": "none", "formation_energy_with_spin_orbit_eV_per_atom": -1.178, "band_gap_with_spin_orbit_eV": 1.11, "least_direct_gap_with_spin_orbit_eV": 1.27, "dimensions_of_bonding": 3, "is_polar": false, "nearest_neighbours_Å": {"Au–O": 2.0, "Rb–O": 2.72, "Rb–Te": 3.76}, "neighbours": {"Rb1": "2 O at 2.72 Å (180° apart), 8 Rb at 3.76 Å and 4 Te at 3.97 Å [RbO₂Te₄ octahedron]", "Rb2": "2 O at 2.82 Å (171° apart), 2 Au at 3.58 Å, 2 Rb at 3.76 Å and 2 Te at 3.76 Å", "Au": "2 O at 2.00 Å (180° apart)", "O": "1 Au at 2.00 Å and 5 Rb (1 at 2.72 and 4 at 2.82 Å) [OAuRb₅ octahedron, angles 85 to 95°]", "Te": "12 Rb (8 at 3.76 and 4 at 3.97 Å) [TeRb₁₂ cuboctahedron]"}, "lowest_mixture_of_other_formulas": [{"formula": "Rb3AuO2", "space_group": "P2_1/c", "share_of_atoms": 0.667, "formation_energy_eV_per_atom": -1.143, "structure_is_by_analogy": true}, {"formula": "Rb2Te", "space_group": "Pnma", "share_of_atoms": 0.333, "formation_energy_eV_per_atom": -1.198, "structure_is_from": "the Materials Project"}], "energy_above_that_mixture_meV_per_atom": -17}, "notes_on_the_results": {"notes": ["The relaxed crystal is itself among the listed phases, one from Alexandria.", "No moments survive from a start with parallel spins.", "The band gap is indirect, from Z to X. The least direct gap lies at X."], "on_the_method": {"known_error": "On compounds with a large volume per atom in our tests, it missed measured formation enthalpies by 0.06 eV per atom and volumes by 1.7% on average. Its competing phases and elements may have used any of our builds. Put on one zero, their energies agreed within 0.13 meV per atom in nine of ten, but about one magnetic run in fifty ended in another state."}}, "run_times": {"relaxation_and_ground_state": ["The learned potential PET-MAD, first guess at the structure, which DFT may not use (9 atoms): 9 s on 4 vCPUs (Intel Xeon).", "r²SCAN+rVV10 single point, 3 runs (9 atoms): from 16 s (36 k-points, spin-polarised) to 19 s (128 k-points) on 4 vCPUs (Intel Xeon), summing to 52 s.", "r²SCAN+rVV10 relaxation (9 atoms, 36 k-points, 5 steps): 18 s on 4 vCPUs (Intel Xeon).", "r²SCAN+rVV10 single point with band energies, 2 runs (9 atoms, 36 k-points): 15 s (bands at 19 k-points) and 33 s (bands at 43 k-points) on 4 vCPUs (Intel Xeon).", "r²SCAN+rVV10+SOC single point with band energies, 2 runs (9 atoms, 36 k-points): 6 s (bands at 10 k-points) and 11 s (with a search for the band edges over many further k-points) on 16 vCPUs.", "Together these used 13 vCPU-minutes."]}}